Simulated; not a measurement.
{"formula": "Bi2MgZrO6", "space_group": "R3", "property": "effective masses", "method": {"name": "r²SCAN without spin–orbit coupling or phonons, as the bare bands' conductivity masses, averaged over each edge's carriers at 300 K", "program": "The DFT code and BoltzTraP2 26.3.1"}, "notes": ["A carrier's mass is the harmonic mean over directions.", "The distance to the next band is the least at one k-point, among the states within 0.1 eV of the edge.", "Spin–orbit coupling on its heavy atoms can change the masses markedly.", "Coordinates of k are in the reciprocal axes of the conventional cell.", "The remaining notes are on the crystal's structure and ground state.", "With spin–orbit coupling a gap in r²SCAN is usually too narrow, so it needn't be nearer the real one than the gap without."], "caution": "Some of these results are doubtful; see the notes after them.", "values": {"electron_mass_mₑ": 0.67, "electron_masses_by_direction_mₑ": {"in the ab plane": 0.73, "along c": 0.58}, "electron_density_of_states_mass_mₑ": 1.4, "effective_density_of_conduction_states_at_300_K_per_cm3": 4.4e+19, "conduction_bottom_at": "zone-boundary point k = (0, 0.5, 1)", "distance_to_the_next_conduction_band_eV": 0.87, "hole_mass_mₑ": 3.4, "hole_masses_by_direction_mₑ": {"in the ab plane": 2.5, "along c": 11}, "hole_density_of_states_mass_mₑ": 15, "effective_density_of_valence_states_at_300_K_per_cm3": 1.4e+21, "valence_top_at": "near k = (0.33, −0.17, 0.58)", "distance_to_the_next_valence_band_eV": 0.01}, "structure": {"cell": {"a": 5.743, "c": 14.382}, "sites": [["Bi", "3a", 0, 0, 0], ["Bi", "3a", 0, 0, 0.4965], ["Mg", "3a", 0, 0, 0.7131], ["Zr", "3a", 0, 0, 0.2148], ["O", "9b", 0.097, 0.3609, 0.7764], ["O", "9b", 0.1042, 0.7475, 0.277]], "relaxed_in": "r²SCAN", "starting_structure": "a calculated one from the Alexandria database"}, "ground_state": {"method": "r²SCAN", "program": "dft", "energy_above_hull_meV_per_atom": 48, "magnetic_order": "none"}, "notes_on_the_results": {"notes": ["HSE06 puts the valence top at zone-boundary point k = (0, 0, 1.5), so the holes' masses may differ from these.", "The remaining notes are on the crystal's structure and ground state.", "Without spin–orbit coupling, a wide gap in r²SCAN of an oxide of Bi is typically within about 10% of the measured edge of absorption."], "on_the_method": {"known_error": "We have no test on bands as narrow as its holes', whose masses depend strongly on the functional, and whose real carriers often hop as small polarons."}}, "run_times": {"this_property": ["r²SCAN single point with band energies, 3 runs (10 atoms, 4×4×4 k-mesh): from 7 s (bands at 1 k-point) to 14 s (bands at 60 k-points) on 4 vCPUs (AMD EPYC), summing to 31 s.", "r²SCAN single point with band energies, 4 runs (10 atoms, 4×4×4 k-mesh): from 11 s (bands at 264 k-points) to 20 s (bands at 320 k-points) on 16 vCPUs (AMD EPYC), summing to 61 s.", "BoltzTraP2, band interpolation and Boltzmann transport (10 atoms, 3 bands, 592 irreducible k-points): 44 s on 4 vCPUs (AMD EPYC).", "Together these used 21 vCPU-minutes."]}}